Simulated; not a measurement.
{"formula": "BaV4O9", "space_group": "P2/c", "property": "magnetic ordering temperature, exchange couplings and magnons", "method": {"name": "r²SCAN+U (U = 1 eV on V) fit to collinear orders' energies, with a classical Monte Carlo", "program": "The DFT code and UppASD 6.0.2", "known_error": "On oxides and fluorides with a U it was mostly too low, and came within a quarter of the measured ordering temperature for 7 of 9 in our first test but only 1 of 11 in a second, where it gave 0.1 to 2 times the measured one, and it was far too high for a ferromagnetic iodide."}, "notes": ["The couplings are from the energies of collinear orders, with the relaxed crystal held. 22 runs were made, in cells of up to 56 atoms. The k-meshes have 18 to 36 points.", "The Curie–Weiss temperature is much rougher than an ordering temperature, and can have the wrong sign where couplings compete.", "A coupling's neighbours are the number of such pairs that an atom of its first site has, on average.", "With the same couplings, quantum spins S would have mean-field and Curie–Weiss temperatures (S + 1)/S times as large as these classical ones.", "With a U the couplings and magnons may still be too strong. Classical spins order too low, which can hide that in the temperature.", "An element's sites are numbered as they come in the structure.", "The remaining notes are on the crystal's structure and ground state.", "r²SCAN+U can choose the wrong magnetic order, or give one to a crystal that really has none.", "A U can give moments to a compound with one d electron that really has none, as it does the metal SrVO₃, and VO₂, whose ions really pair."], "caution": "Some of these results are doubtful; see the notes after them.", "values": {"neel_temperature_K": null, "mean_field_temperature_K": 115, "curie_weiss_temperature_K": 50, "model_keeps_the_order": true, "magnon_bandwidth_meV": 105, "fastest_magnon_speed_km_per_s": 9.1, "mean_spins_with_what_they_induce_μB": {"V1": 1.0, "V2": 1.0}, "chief_couplings": [{"pair": "V1–V1", "distance_Å": 2.87, "neighbours": 1, "spins": "opposed", "J_meV": -2.0}, {"pair": "V1–V1", "distance_Å": 4.98, "neighbours": 2, "spins": "opposed", "J_meV": 0.8}, {"pair": "V1–V2", "distance_Å": 2.91, "neighbours": 1, "spins": "opposed", "J_meV": -7.2}, {"pair": "V1–V2", "distance_Å": 3.0, "neighbours": 1, "spins": "parallel", "J_meV": 17.5}, {"pair": "V1–V2", "distance_Å": 3.24, "neighbours": 1, "spins": "opposed", "J_meV": 0.8}, {"pair": "V1–V2", "distance_Å": 3.47, "neighbours": 1, "spins": "parallel", "J_meV": 4.2}, {"pair": "V1–V2", "distance_Å": 3.69, "neighbours": 1, "spins": "parallel", "J_meV": 0.4}, {"pair": "V1–V2", "distance_Å": 3.76, "neighbours": 1, "spins": "opposed", "J_meV": 2.6}, {"pair": "V2–V2", "distance_Å": 2.97, "neighbours": 1, "spins": "opposed", "J_meV": -9.1}, {"pair": "V2–V2", "distance_Å": 2.99, "neighbours": 1, "spins": "parallel", "J_meV": 0.9}, {"pair": "V2–V2", "distance_Å": 3.5, "neighbours": 1, "spins": "opposed", "J_meV": 0.9}, {"pair": "V2–V2", "distance_Å": 5.29, "neighbours": 2, "spins": "parallel", "J_meV": -1.3}]}, "structure": {"cell": {"a": 7.769, "b": 4.975, "c": 9.345, "beta": 111.34}, "sites": [["Ba", "2e", 0, 0.172, 0.25], ["V", "4g", 0.3082, 0.262, 0.6537], ["V", "4g", 0.4315, 0.2489, 0.0495], ["O", "2f", 0.5, 0.4522, 0.25], ["O", "4g", 0.1092, 0.3613, 0.6532], ["O", "4g", 0.2375, 0.0855, 0.057], ["O", "4g", 0.3321, 0.4069, 0.4664], ["O", "4g", 0.418, 0.0804, 0.8545]], "relaxed_in": "r²SCAN+U (U = 1 eV on V)", "starting_structure": "a measured one from the Crystallography Open Database"}, "ground_state": {"method": "r²SCAN+U", "program": "dft", "energy_above_hull_meV_per_atom": 7, "magnetic_order": "antiferromagnetic"}, "notes_on_the_results": {"notes": ["They are fitted to E = −Σ J e·e over pairs of unit vectors, so a positive J favours parallel spins. There are 16 couplings, out to 5.3 Å, which take in those of longer bonds. Of the couplings, 4 are too small to tell from none, and taken as none. The fit misses the energies by 0.19 meV per spin, where those energies span 35 meV per spin.", "All of one atom's couplings add up to: V1 +26.4, V2 +32.5 meV. In such a sum each counts as positive where it favours this order. In the model, parallel spins lie 8.2 meV per spin above this order, with the structure held.", "This order isn't quite stable in the model, but cooling it in UppASD finds nothing that is lower by a thousandth of its energy.", "In a classical Monte Carlo (UppASD) it orders at 19 K, against 115 K in mean field. In two directions or three the order has next to no stiffness against a slow twist, since its couplings are weak there, or cancel. The Monte Carlo's figure then rests on what little holds the order together, and on the shape of the sample that was simulated, so it isn't given as a value. Whether and where the real crystal orders would also depend on quantum fluctuations and on the anisotropy, which is left out.", "The magnons are from linear spin-wave theory without anisotropy. The long waves' speed in the slowest direction couldn't be settled.", "The remaining notes are on the crystal's structure and ground state.", "Learned potentials relaxed some other structures of this formula and put them higher, and DFT didn't calculate them, so one may still be lower."]}, "run_times": {"this_property": ["r²SCAN+U single point, 22 runs (spin-polarised): from 13 s (28 atoms, 36 k-points) to 2.2 min (56 atoms, 20 k-points) on 16 vCPUs, summing to 17 min.", "UppASD, classical Heisenberg Monte Carlo temperature scan with the model's ground state and spin waves (16 spins and 80 couplings per cell, supercells of some thousands of spins): 97 s on 16 vCPUs (AMD EPYC).", "Together these used 4.9 vCPU-hours."]}}